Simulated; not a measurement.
{"formula": "BaS", "space_group": "Fm-3m", "property": "point defect", "of": {"defect": "N on S's site"}, "method": {"name": "HSE06 supercell at one k-point, with the atoms held where r²SCAN+rVV10 left them after a search in PBEsol, and corrected for its size", "program": "VASP 6.6.1, with our DFT code for the band gap and the permittivities, and pydefect 0.10.1 for the correction"}, "notes": ["Charges from +3 to −1 were calculated, in a supercell of 54 atoms whose images lie 13.6 Å apart. There, at one mean-value k-point, away from Γ, VASP relaxed 20 defect structures with PBEsol, and then, with r²SCAN+rVV10, the best at each charge that the defect held. A relaxation stops, often at its first step in the second functional, once it is predicted to gain under 4 meV more in the first or 8 meV in the second, and that gain is counted. One that runs out of steps may have up to 50 meV left. The size correction (after Kumagai and Oba) uses a static permittivity of 12.7.", "The remaining notes are on the crystal's structure and ground state.", "The gap in r²SCAN+rVV10 is typically 20 to 30% too narrow, by our tests."], "caution": "Some of these results are doubtful; see the notes after them.", "structure": {"cell": {"a": 6.392}, "sites": [["Ba", "4a", 0, 0, 0], ["S", "4b", 0.5, 0.5, 0.5]], "relaxed_in": "r²SCAN+rVV10", "starting_structure": "a measured one from the Crystallography Open Database"}, "values": {"host_band_gap_eV": 3.12, "stable_charges": [2, 0, -1], "further_charges_may_be_stable": true, "transition_levels": [{"charges": "+2/0", "above_valence_band_eV": 1.2, "below_conduction_band_eV": 1.92}, {"charges": "0/-1", "above_valence_band_eV": 2.16, "below_conduction_band_eV": 0.95}]}, "ground_state": {"method": "r²SCAN+rVV10", "program": "our DFT code", "energy_above_hull_meV_per_atom": 0, "magnetic_order": "none"}, "notes_on_the_results": {"notes": ["VASP then ran HSE06 on five of the defect's structures and on the perfect cell, with the atoms held. Those are the states that were stable in r²SCAN or might become so, and the hybrid hasn't tested any other charge. The valence-band top is the perfect cell's highest level, moved by r²SCAN's step from its k-point to the true top, and the gap of 3.1 eV is HSE06's by our DFT code.", "As the Fermi level rises through the gap, the defect's charge goes from +2 to 0, then −1. (+2/0) lies 1.20 eV above the valence-band top and 1.92 eV below the conduction-band bottom. It takes more than one electron at once, but there the charge +1 lies 0.05 eV higher, so near that a negative U isn't shown. (0/−1) lies 2.16 eV above the valence-band top and 0.95 eV below the conduction-band bottom.", "Counting from the valence-band top, the study from r²SCAN+rVV10's energies, in the same gap, has (+2/0) at 0.99 eV; (0/−1) at 2.09 eV.", "At a charge of −1, it has 6 Ba at 2.91 to 2.97 Å, where S had 6 Ba at 3.20 Å. At a charge of 0, with one unpaired electron and 89% of the atoms' spin on one N, it has 6 Ba at 2.98 to 3.12 Å, where S had 6 Ba at 3.20 Å. At a charge of +2, with one unpaired electron and 75% of the atoms' spin on one N, it has 1 S at 1.66 Å and 2 Ba at 2.60 Å, where S had 6 Ba at 3.20 Å (of which 4 Ba are now 4.05 to 5.56 Å away), and lies 2.7 Å off the site.", "At a charge of +3, HSE06 leaves a force of 1.4 eV/Å, net of any in the perfect cell, on an atom of a localised state that misses being stable by 0.18 eV, so that state might gain up to some tenths of an eV by relaxing.", "At a charge of +2 it has moved so far that it is really an interstitial beside a vacancy. Only the nearest neighbours are listed, so longer bonds may be left out.", "HSE06 often makes so wide a gap too narrow, by a few tenths of an eV or, in the widest, by over 2 eV, so levels may lie further from one edge or both than is given, and one just inside the true gap may be missed."], "on_the_method": {"known_error": "Only two deep acceptors' levels were checked, which were 0.06 and 0.13 eV deeper than measured."}}, "run_times": {"this_property": ["Our DFT code, r²SCAN single point, 2 runs (2 atoms): 4 s (5×5×5 k-mesh) and 4 s (8×8×8 k-mesh) on 4 vCPUs (AMD EPYC).", "Our DFT code, r²SCAN single point with band energies, 3 runs (2 atoms, 5×5×5 k-mesh): from 3 s (bands at 6 k-points) to 5 s (bands at 47 k-points) on 4 vCPUs (AMD EPYC), summing to 12 s.", "Our DFT code, HSE06 single point with band energies (2 atoms, 5×5×5 k-mesh, bands at 2 k-points): 10 s on 16 vCPUs (Intel Xeon).", "Our DFT code, r²SCAN single point with band energies (2 atoms, 7×7×7 k-mesh, bands at 4 k-points): 4 s on 4 vCPUs (Intel Xeon).", "Our DFT code, r²SCAN DFPT Γ-point phonons, permittivity and Born charges with their ground state (2 atoms, 6×6×6 k-mesh, further k-points of its own for the field's response): 11 s on 4 vCPUs (Intel Xeon).", "pydefect, finite-size charge corrections, 26 runs: 1 to 3 s each on 4 vCPUs, summing to 54 s.", "Its runs, timed or not, include those on the perfect crystal, and the semilocal search for the defect's structures."]}}